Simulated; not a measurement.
{"formula": "Ag3VS4", "space_group": "Pmn2_1", "property": "orbital make-up of the electronic states", "method": {"name": "r²SCAN, with Löwdin's projections of the states", "program": "our DFT code", "known_error": "In our tests on 61 crystals, our DFT code and VASP agreed within 0.05 eV on a centre and 1 point on a share nine times in ten, but another choice of orbitals often changes a share by 10 to 60% of itself, and typically moves a centre by 0.1 eV, or by 0.3 for an early metal's d and 0.7 for a metal's p."}, "notes": ["Our DFT code projects the states on free atoms' orbitals, made orthogonal by Löwdin's method, and our own script averages over energy, so counts and shares are approximate.", "A shell's centre is the mean energy of the middle 80% of its filled states, over all its element's atoms, and its marks are the means around their 10% and 90% points. Its count includes its share of the bonds, so a formally empty shell has one too.", "Energies are from the valence-band top, and states are counted down to −12 eV, or −17 for V 3d and S 3p. A shell may have gaps between its marks, so its centre is a mean and needn't be a level. Weight in a distant band can pull a mark far out, and the centre too.", "The shares of the highest filled and the lowest empty state are means over any states that are degenerate with them. Those within 0.3 eV can differ, since a flatter band nearby can outweigh that state.", "The rest of the states lies in shells that aren't named, such as most elements' outer s, or in no orbital, as between the atoms. Most metals' empty p shells aren't projected on, so their neighbours' counts and shares take in part of that weight.", "The remaining notes are on the crystal's structure and ground state.", "r²SCAN puts Cu's and Ag's filled d levels too high, so such a compound's gap is typically 0.6 to 1.1 eV too narrow, and can close."], "values": {"filled_shells": {"Ag 4d": {"electrons_per_atom": 9.8, "centre_eV": -3.52, "lower_mark_eV": -4.8, "upper_mark_eV": -1.6}, "V 3d": {"electrons_per_atom": 3.7, "centre_eV": -2.81, "lower_mark_eV": -6.2, "upper_mark_eV": -1.2}, "S 3p": {"electrons_per_atom": 4.7, "centre_eV": -3.24, "lower_mark_eV": -4.9, "upper_mark_eV": -0.9}}, "shares_within_0.3_eV_of_the_valence_band_top_percent": {"S 3p": 67, "Ag 4d": 27, "V 3d": 3, "the rest": 3}, "shares_within_0.3_eV_of_the_conduction_band_bottom_percent": {"V 3d": 66, "S 3p": 20, "Ag 4d": 4, "the rest": 11}, "shares_of_the_highest_filled_state_percent": {"S 3p": 69, "Ag 4d": 27, "V 3d": 2, "the rest": 2}, "shares_of_the_lowest_empty_state_percent": {"V 3d": 69, "S 3p": 14, "Ag 4d": 3, "the rest": 13}}, "structure": {"cell": {"a": 7.736, "b": 6.824, "c": 6.692}, "sites": [["Ag", "2a", 0, 0.1507, 0], ["Ag", "4b", 0.2487, 0.3221, 0.4933], ["V", "2a", 0, 0.8218, 0.5137], ["S", "2a", 0, 0.1193, 0.626], ["S", "2a", 0, 0.8242, 0.1921], ["S", "4b", 0.2309, 0.6716, 0.6204]], "relaxed_in": "r²SCAN", "starting_structure": "a calculated one from the Alexandria database"}, "ground_state": {"method": "r²SCAN", "program": "our DFT code", "energy_above_hull_meV_per_atom": 0, "magnetic_order": "none"}, "run_times": {"this_property": ["Our DFT code, r²SCAN single point with density of states (16 atoms, 100 k-points, 504-point k-mesh for the density of states): 75 s on 16 vCPUs (AMD EPYC)."]}}